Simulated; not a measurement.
{"formula": "CsSbF6", "space_group": "R-3", "property": "electronic permittivity and Born charges", "method": {"name": "HSE06 perturbation theory, with the ions held, on the structure from r²SCAN", "program": "dft", "known_error": "In our tests of HSE06 on 19 crystals without moments, the electronic permittivity was typically 2% from the measured one, and at worst 35% too low."}, "notes": ["The indices and the reflectance, at normal incidence, hold well below the gap and above the vibrations, and the polarisability is by Clausius and Mossotti's relation. A single permittivity is a mean over directions, and the single index and the reflectance follow from the mean electronic permittivity. The principal indices are listed lowest first, and the birefringence is their spread.", "Tensors have x along a and y in the plane of a and b, and a Born tensor is that of the atom at its site's listed position, with a row for each direction of the field.", "The structure's stability wasn't tested in HSE06.", "The values leave out spin–orbit coupling.", "The remaining notes are on the crystal's structure and ground state.", "The gap of a halide in r²SCAN is typically 25 to 35% too narrow, by our tests."], "structure": {"cell": {"a": 7.867, "c": 8.088}, "sites": [["Cs", "3a", 0, 0, 0], ["Sb", "3b", 0, 0, 0.5], ["F", "18f", 0.051, 0.2156, 0.6376]], "relaxed_in": "r²SCAN", "starting_structure": "a measured one from the Crystallography Open Database"}, "values": {"electronic_permittivity": 2.0, "refractive_index": 1.41, "principal_refractive_indices": [1.41, 1.41, 1.422], "birefringence": 0.012, "reflectance_below_the_gap": 0.029, "electronic_polarisability_Å3_per_formula_unit": 8.63, "electronic_permittivity_tensor": [[1.99, 0, 0], [0, 1.99, 0], [0, 0, 2.02]], "born_charges_e": [{"site": "Cs", "mean": 1.33, "tensor": [[1.36, -0.03, 0], [0.03, 1.36, 0], [0, 0, 1.29]]}, {"site": "Sb", "mean": 4.07, "tensor": [[3.98, 0.09, 0], [-0.09, 3.98, 0], [0, 0, 4.25]]}, {"site": "F", "mean": -0.9, "tensor": [[-0.67, 0.09, 0.07], [0.11, -1.11, -0.26], [0.07, -0.26, -0.92]]}]}, "measured": ["The measured refractive index is 1.406, for light polarised along c, for white light, by grain immersion, on a powder (Swanson et al., NBS Monograph 25, Section 4, 1966).", "The measured refractive index is 1.4, for light polarised in the basal plane, for white light, by grain immersion, on a powder (Swanson et al., NBS Monograph 25, Section 4, 1966).", "An index that is measured with visible or near-infrared light lies above its long-wavelength limit, and the more so the nearer the light is to the gap."], "ground_state": {"method": "r²SCAN", "program": "dft", "energy_above_hull_meV_per_atom": 0, "magnetic_order": "none"}, "run_times": {"this_property": ["HSE06 single point (8 atoms, 3×3×3 k-mesh): 8 s on 16 vCPUs (AMD EPYC).", "HSE06 DFPT permittivity and Born charges with their ground state (8 atoms, 3×3×3 k-mesh, further k-points of its own for the field's response): 21 s on 16 vCPUs (AMD EPYC).", "Together these used 7.7 vCPU-minutes."]}}